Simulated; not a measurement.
{"formula": "TeS2", "space_group": "P-3m1", "property": "orbital make-up of the electronic states", "method": {"name": "r²SCAN+rVV10, with Löwdin's projections of the states", "program": "our DFT code", "known_error": "In our tests on 61 crystals, our DFT code and VASP agreed within 0.05 eV on a centre and 1 point on a share nine times in ten, but another choice of orbitals often changes a share by 10 to 60% of itself, and typically moves a centre by 0.1 eV, or by 0.3 for an early metal's d and 0.7 for a metal's p."}, "notes": ["Our DFT code projects the states on free atoms' orbitals, made orthogonal by Löwdin's method, and our own script averages over energy, so counts and shares are approximate.", "A shell's centre is the mean energy of the middle 80% of its filled states, over all its element's atoms, and its marks are the means around their 10% and 90% points. Its count includes its share of the bonds, so a formally empty shell has one too.", "Energies are from the valence-band top, and states are counted down to −17 eV. A shell may have gaps between its marks, so its centre is a mean and needn't be a level. Weight in a distant band can pull a mark far out, and the centre too.", "The shares of the highest filled and the lowest empty state are means over any states that are degenerate with them. Those within 0.3 eV can differ, since a flatter band nearby can outweigh that state.", "The rest of the states lies in shells that aren't named, such as most elements' outer s, or in no orbital, as between the atoms.", "These states are calculated without spin–orbit coupling, which would split Te 5p."], "caution": "The crystal's structure or ground state is in some doubt; see the notes after the results.", "structure": {"cell": {"a": 3.795, "c": 5.901}, "sites": [["Te", "1a", 0, 0, 0], ["S", "2d", "1/3", "2/3", 0.2624]], "relaxed_in": "r²SCAN+rVV10", "starting_structure": "a calculated one from the Open Quantum Materials Database"}, "values": {"filled_shells": {"Te 5s": {"electrons_per_atom": 2.0, "centre_eV": -11.3, "lower_mark_eV": -15.3, "upper_mark_eV": -1.9}, "Te 5p": {"electrons_per_atom": 3.0, "centre_eV": null, "lower_mark_eV": null, "upper_mark_eV": -3.2}, "S 3p": {"electrons_per_atom": 4.5, "centre_eV": -2.76, "lower_mark_eV": -6.1, "upper_mark_eV": -0.7}}, "shares_within_0.3_eV_of_the_valence_band_top_percent": {"S 3p": 82, "Te 5s": 14, "Te 5p": 2, "the rest": 2}, "shares_within_0.3_eV_of_the_conduction_band_bottom_percent": {"Te 5p": 58, "S 3p": 22, "Te 5s": 1, "the rest": 20}, "shares_of_the_highest_filled_state_percent": {"S 3p": 84, "Te 5s": 15, "the rest": 1}, "shares_of_the_lowest_empty_state_percent": {"Te 5p": 65, "S 3p": 12, "the rest": 23}}, "ground_state": {"method": "r²SCAN+rVV10", "program": "our DFT code", "energy_above_hull_meV_per_atom": 85, "magnetic_order": "none"}, "notes_on_the_results": {"notes": ["Part of Te 5p lies far down, among the s bands, which pull its lower mark down to −12.3 eV, and can pull its centre too, which comes out at −5.45 eV, so neither is given as a value.", "The remaining notes are on the crystal's structure and ground state.", "Another structure of this formula, one built by analogy with a form of TeSe₂, in space group C2, whose strongest bonds, judged by their lengths, form chains, lies 33 meV per atom below the crystal.", "In r²SCAN+rVV10, a gap as narrow as this crystal's is often half the real one, or less."]}, "run_times": {"this_property": ["Our DFT code, r²SCAN+rVV10 single point with density of states (3 atoms, 405 k-points, 2,890-point k-mesh for the density of states): 10 s on 4 vCPUs (AMD EPYC)."]}}